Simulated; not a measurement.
{"formula": "La4FeSb2S10", "space_group": "Pbcm", "property": "a calculation that gave no result", "of": "relaxed structure and ground state", "method": {"name": "r²SCAN", "program": "ABINIT 10.8.3", "in_general": "The crystal is relaxed with density functional theory in ABINIT, a plane-wave PAW code, using r²SCAN, a meta-GGA functional, with spin. DFT starts from a learned potential's guess (PET-MAD or PET-OMat) where that lies near the starting structure, and from the starting structure too where the guess goes far. A few collinear magnetic orders are tried wherever a moment survives, and the relaxation keeps the starting symmetry unless such an order lowers it. All this is at 0 K, for perfectly ordered crystals, without zero-point energy, spin–orbit coupling, a Hubbard U or long-range dispersion forces. ABINIT's PAW files are the JTH set, which was made with PBE."}, "notes": ["Its times may leave out other runs that it had begun."], "structure": {"relaxed_in": null, "starting_structure": "a measured one from the Crystallography Open Database", "before_relaxation": {"space_group": "Pbcm", "cell": {"a": 15.066, "b": 7.59, "c": 13.341}, "sites": [["La", "4c", 0.1226, 0.25, 0], ["La", "4c", 0.627, 0.25, 0], ["La", "4d", 0.1897, 0.6206, 0.25], ["La", "4d", 0.4372, 0.377, 0.25], ["Fe", "4c", 0.3756, 0.25, 0], ["Sb", "4d", 0.0354, 0.9549, 0.25], ["Sb", "4d", 0.2842, 0.0488, 0.25], ["S", "4d", 0.125, 0.2397, 0.25], ["S", "4d", 0.3734, 0.7597, 0.25], ["S", "8e", 0.0436, 0.5775, 0.1047], ["S", "8e", 0.2082, 0.5843, 0.6052], ["S", "8e", 0.2897, 0.0763, 0.6024], ["S", "8e", 0.4647, 0.0863, 0.1049]]}}, "notes_on_the_results": {"notes": ["It was stopped before it finished."]}, "run_times": {"this_calculation": ["The learned potential PET-OMat, first guess at the structure, which DFT may not use (68 atoms): 11 s on 4 vCPUs (AMD EPYC).", "ABINIT, r²SCAN single point (68 atoms, 4 k-points, spin-polarised, light settings): 1.8 h on 16 vCPUs (Intel Xeon).", "The learned potential PET-OMat, finite-difference Hessian to precondition DFT's relaxation (68 atoms): 22 s on 4 vCPUs (AMD EPYC).", "ABINIT, r²SCAN relaxation, unfinished (68 atoms, 16 k-points, spin-polarised): 8.0 h on 16 vCPUs (AMD EPYC).", "Together these used 158 vCPU-hours."]}}